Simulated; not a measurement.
{"formula": "Zr2GaSb", "space_group": "P2_1/m", "property": "relaxed structure and formation energy", "method": {"name": "r²SCAN", "program": "dft", "known_error": "On compounds other than oxides and halides in our tests, it missed measured formation enthalpies by 0.06 eV per atom and volumes by 1.6% on average. Its competing phases and elements may have used any of our builds. Put on one zero, their energies agreed within 0.13 meV per atom in nine of ten, but about one magnetic run in fifty ended in another state."}, "notes": ["A learned potential took the relaxation's first steps, and DFT finished it. No distortion of lower symmetry was looked for, except any that an order of spins or orbitals brings, so the crystal may be unstable against one.", "The values with spin–orbit coupling rest on a further run, with no atom moved. All the others leave it out.", "The hull is built from a list of measured and predicted phases of these elements, in the same method. Most of those were relaxed by a learned potential and then loosely by DFT, which in a few left the potential's cell as it was.", "In our tests the cohesive energies of 22 transition metals missed by 0.4 eV per atom on average, and a compound carries its elements' errors in proportion.", "The states at the Fermi level are averaged over about 0.1 eV.", "A label such as Zr1 counts that element's sites, in the structure's order.", "The formation energy is relative to ω-Zr (lower in r²SCAN than its usual form), α-Ga and rhombohedral Sb.", "Our list of phases has no other structure of this formula, so none was compared."], "structure": {"cell": {"a": 5.636, "b": 4.019, "c": 7.915, "beta": 110.94}, "sites": [["Zr", "2e", 0.1997, 0.25, 0.421], ["Zr", "2e", 0.7271, 0.25, 0.9369], ["Ga", "2e", 0.1025, 0.25, 0.7983], ["Sb", "2e", 0.6197, 0.25, 0.2917]], "relaxed_in": "r²SCAN", "before_relaxation": {"source": "a calculated one from the Alexandria database", "space_group": "P2_1/m", "cell": {"a": 5.66, "b": 4.04, "c": 7.939, "beta": 110.8}, "sites": [["Zr", "2e", 0.1976, 0.25, 0.4212], ["Zr", "2e", 0.7249, 0.25, 0.9369], ["Ga", "2e", 0.1022, 0.25, 0.7989], ["Sb", "2e", 0.618, 0.25, 0.2923]]}}, "values": {"formation_energy_eV_per_atom": -0.712, "energy_above_hull_meV_per_atom": 103, "cohesive_energy_eV_per_atom": 4.9, "band_gap_eV": 0.0, "states_at_fermi_level_per_eV_per_atom": 0.34, "unenhanced_sommerfeld_coefficient_mJ_per_K2_per_mol_of_atoms": 0.81, "density_g_per_cm3": 7.42, "volume_Å3_per_atom": 20.93, "magnetic_order": "none", "formation_energy_with_spin_orbit_eV_per_atom": -0.713, "band_gap_with_spin_orbit_eV": 0.0, "states_at_fermi_level_with_spin_orbit_per_eV_per_atom": 0.33, "dimensions_of_bonding": 3, "is_polar": false, "nearest_neighbours_Å": {"Zr–Ga": 2.71, "Ga–Sb": 2.79}, "neighbours": {"Zr1": "3 Ga (2 at 2.80 and 1 at 3.22 Å), 4 Sb (1 at 2.90, 2 at 2.93 and 1 at 3.06 Å) and 7 Zr at 3.56 to 3.80 Å", "Zr2": "4 Ga (1 at 2.71, 2 at 2.81 and 1 at 3.29 Å), 3 Sb (2 at 2.93 and 1 at 3.08 Å) and 6 Zr (2 at 3.51, 2 at 3.61 and 2 at 3.66 Å)", "Ga": "7 Zr (5 at 2.71 to 2.81 and 2 at 3.22 to 3.29 Å) and 2 Sb at 2.79 Å", "Sb": "2 Ga at 2.79 Å and 7 Zr at 2.90 to 3.08 Å"}, "lowest_mixture_of_other_formulas": [{"formula": "Zr5GaSb3", "space_group": "P6_3/mcm", "share_of_atoms": 0.75, "formation_energy_eV_per_atom": -0.873, "structure_is_by_analogy": true}, {"formula": "ZrGa2", "space_group": "Imma", "share_of_atoms": 0.25, "formation_energy_eV_per_atom": -0.642, "structure_is_from": "our own calculations"}], "energy_above_that_mixture_meV_per_atom": 103}, "notes_on_the_results": {"notes": ["The ZrGa₂ in the mixture lies 26 meV per atom below a measured form, which is in space group Cmmm (COD 1522709).", "No lower state came from starting with parallel spins."]}, "run_times": {"relaxation_and_ground_state": ["The learned potential PET-MAD, first guess at the structure, which DFT may not use (8 atoms): 10 s on 4 vCPUs (AMD EPYC).", "r²SCAN single point, 4 runs (8 atoms): from 16 s (200 k-points, light settings) to 32 s (200 k-points, spin-polarised, light settings) on 4 vCPUs (Intel Xeon), summing to 93 s.", "r²SCAN single point (8 atoms, 560 k-points): 11 s on 16 vCPUs (Intel Xeon).", "r²SCAN relaxation (8 atoms, 240 k-points, 8 steps): 14 s on 16 vCPUs (Intel Xeon).", "r²SCAN single point with band energies (8 atoms, 270 k-points, bands at 378 k-points): 13 s on 16 vCPUs (Intel Xeon).", "r²SCAN single point with density of states (8 atoms, 120 k-points, 960-point k-mesh for the density of states): 11 s on 16 vCPUs (Intel Xeon).", "r²SCAN+SOC single point with density of states (8 atoms, 120 k-points, 960-point k-mesh for the density of states): 40 s on 16 vCPUs (Intel Xeon).", "Together these used 31 vCPU-minutes."]}}